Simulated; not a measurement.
{"formula": "Ca3CoGa3Ge2", "space_group": "P-62m", "property": "magnetic ground state among collinear orders", "method": {"name": "r²SCAN", "program": "dft", "known_error": "On metals of V to Ni other than oxides and halides in our tests, it told rightly whether a magnet has a net moment or is an antiferromagnet in 82 of 96, made strong magnets' net moments 14% too large on average, and gave moments to 13 of 22 that have no magnetic order. Its competing phases and elements may have used any of our builds. Put on one zero, their energies agreed within 0.13 meV per atom in nine of ten, but about one magnetic run in fifty ended in another state."}, "notes": ["The moments are spins alone, and a site's is that within a sphere whose radius is about 0.4 of its atom's shortest bond.", "r²SCAN puts the magnetic metals Cr, Fe and Co too low in energy beside many of their compounds, so one that has been made can seem unstable, most of all where that element is among its competing phases.", "Plain r²SCAN's moments in the antiferromagnetic metals that we tested were about right where the measured ones are large, but 1 to 2 μB too high where those are about 2 μB or less. Plain r²SCAN also gives moments, small or large, to many metals that have no magnetic order."], "caution": "Some of these results are doubtful; see the notes after them.", "structure": {"cell": {"a": 6.947, "c": 4.284}, "sites": [["Ca", "3f", 0.419, 0, 0], ["Co", "1a", 0, 0, 0], ["Ga", "3g", 0.7703, 0, 0.5], ["Ge", "2d", "1/3", "2/3", 0.5]], "relaxed_in": "r²SCAN", "starting_structure": "a calculated one from the Alexandria database"}, "values": {"magnetic_order": "antiferromagnetic", "kind_of_order_is_decided_in_this_method": true, "net_moment_μB_per_formula_unit": 0.0, "site_moments_μB": {"Co": [1.53, -1.53]}, "list_of_orders_from_another_structure_or_filling": [{"order": "the ground state's order (spins opposed in all of the Co–Co pairs at 4.26 Å and 2/3 at 6.92 Å)", "energy_meV_per_magnetic_atom": -138}, {"order": "spins opposed in half of the Co–Co pairs at 4.26 Å and 2/3 at 6.92 Å", "energy_meV_per_magnetic_atom": -133}, {"order": "spins opposed in none of the Co–Co pairs at 4.26 Å and 2/3 at 6.92 Å", "energy_meV_per_magnetic_atom": -119}, {"order": "spins opposed in all of the Co–Co pairs at 4.26 Å and none at 6.92 Å", "energy_meV_per_magnetic_atom": -19.6}, {"order": "parallel spins (0.9 μB on Co)", "energy_meV_per_magnetic_atom": 0}]}, "ground_state": {"method": "r²SCAN", "program": "dft", "energy_above_hull_meV_per_atom": 117}, "notes_on_the_results": {"notes": ["By their coarse meshes of k-points, the list's energies can be several meV off.", "Spins are opposed in all of the Co–Co pairs at 4.28 Å. The spins form alternating (101) layers, 3.5 Å apart.", "This is the lowest state found from six collinear starts. The list's distances and energies, per Co, are from rougher runs with fewer k-points, on the structure to which parallel spins first relaxed. With the two compared states relaxed and with the full k-points, this state lies 36 meV per Co below parallel spins. The list leaves out the state without moments, which lies at +65.", "Parallel spins gain 138 meV per Co by a distortion that changes the crystal's symmetry, to which an opposed order led, and the comparison allows for that.", "In its magnetic order, a distortion strains the crystal by up to 0.6% and shifts atoms by up to 0.04 Å, which is averaged out in the structure that is given.", "The list is from before parallel spins gained 138 meV per Co, so its differences hold much of that gain, and aren't couplings of the spins."]}}